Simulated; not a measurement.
{"formula": "Mn3V3Se8", "space_group": "R-3m", "property": "band gap", "method": {"name": "HSE06, without phonons or spin–orbit coupling", "program": "dft", "known_error": "In our tests HSE06 and r²SCAN disagreed on which magnets are half-metals, as on Co₂MnSi and Co₂FeSi, and we have no test of one spin's gap against measurement."}, "notes": ["HSE06 exaggerates a metal's splitting of the spins, and can make a half-metal of one that really has no such gap, or no moments.", "The calculation keeps the crystal's symmetry, so it could miss a gap that needs orbitals or charges to order, or atoms to pair.", "The remaining notes are on the crystal's structure and ground state.", "Without a U, r²SCAN can turn an insulating sulfide or selenide with moments into a metal, as r²SCAN did GaV₄S₈ in our tests, though most such metals had no gap in HSE06 either.", "r²SCAN can give a metal moments that are too large, or that the real one lacks, and can choose the wrong order."], "caution": "The crystal's structure or ground state is in some doubt; see the notes after the results.", "values": {"band_gap_eV": 0.0, "gap_of_one_spin_eV": 2.47}, "structure": {"cell": {"a": 7.551, "c": 18.639}, "sites": [["Mn", "3a", 0, 0, 0], ["Mn", "6c", 0, 0, 0.3733], ["V", "9d", 0.5, 0, 0.5], ["Se", "6c", 0, 0, 0.2408], ["Se", "18h", 0.1555, 0.8445, 0.0878]], "relaxed_in": "r²SCAN", "starting_structure": "a calculated one from the Alexandria database"}, "ground_state": {"method": "r²SCAN", "program": "dft", "energy_above_hull_meV_per_atom": 39, "band_gap_eV": 0.0, "magnetic_order": "ferromagnetic"}, "notes_on_the_results": {"notes": ["It is a half-metal in HSE06: the minority spin has a gap of 2.47 eV, with the Fermi level about 1.1 eV above the gap's lower edge.", "In r²SCAN it is a half-metal too.", "The remaining notes are on the crystal's structure and ground state.", "The search of magnetic orders also led to another form, with space group R3m and 21.82 Å³ per atom, which is 5 meV per atom lower.", "The Mn ions lie on a symmetry axis and, by a rough count from the net moment, may have their d level partly filled, and no run started from a Jahn–Teller distortion that alternates from ion to ion. So r²SCAN could have missed a gap that needs such a distortion, or an order of the orbitals or charges."]}, "run_times": {"this_property": ["HSE06 single point with band energies (14 atoms, 4×4×4 k-mesh, bands at 9 k-points, spin-polarised): 5.2 min on 16 vCPUs (Intel Xeon).", "HSE06 single point with band energies (14 atoms, 4×4×4 k-mesh, bands at 9 k-points, spin-polarised): 2.1 min on 32 vCPUs (Intel Xeon).", "PBEsol+U single point, 6 runs (14 atoms, 2×2×2 k-mesh, spin-polarised): 7 to 23 s each on 4 vCPUs (Intel Xeon), summing to 88 s.", "PBEsol+U search for the lowest filling of the orbitals (14 atoms, 2×2×2 k-mesh, spin-polarised, light settings): 2.0 min on 4 vCPUs (Intel Xeon).", "Together these used 2.8 vCPU-hours."]}}